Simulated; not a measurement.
{"formula": "La6Rh2Ir", "space_group": "P2_1/c", "property": "Bader charges", "method": {"name": "r²SCAN, with Bader's analysis of the density", "program": "our DFT code", "known_error": "In our tests on over 100 crystals, our DFT code's and VASP's mean charges of an element differed by 0.01 e in the median, and by about 0.3 e at most, in perchlorates, where our DFT code's match a calculation with all the electrons."}, "notes": ["Sites are numbered by element in the order of the structure's list, and are given only where an element's atoms differ by 0.05 e or more.", "A Bader charge is not an oxidation state: in a salt it's usually smaller, and in an alloy it also counts how the atoms share the space.", "Our own script averages the atoms' charges, and gives any maximum of the density on a bond between two like atoms of a non-metal or metalloid to those atoms.", "Electrons between the atoms, as in an electride, count as an atom's unless the density has a maximum there.", "The values leave out spin–orbit coupling."], "values": {"mean_charges_e": {"La": 0.97, "Rh": -1.91, "Ir": -1.99}, "charges_of_unlike_sites_e": {"La1": 0.92, "La2": 0.95, "La3": 1.03}, "mean_basin_volumes_Å3": {"La": 30.2, "Rh": 33.4, "Ir": 32.1}}, "structure": {"cell": {"a": 7.035, "b": 7.407, "c": 12.467, "beta": 120.46}, "sites": [["La", "4e", 0.0687, 0.0763, 0.2431], ["La", "4e", 0.2737, 0.6848, 0.0921], ["La", "4e", 0.3916, 0.1817, 0.0653], ["Rh", "4e", 0.3275, 0.105, 0.7902], ["Ir", "2a", 0, 0, 0]], "relaxed_in": "r²SCAN", "starting_structure": "a calculated one from the Alexandria database"}, "ground_state": {"method": "r²SCAN", "program": "our DFT code", "energy_above_hull_meV_per_atom": 37, "magnetic_order": "none"}, "run_times": {"this_property": ["Our DFT code, r²SCAN single point with Bader charges (18 atoms, 168 k-points): 43 s on 16 vCPUs (AMD EPYC)."]}}